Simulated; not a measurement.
{"property": "adsorption energy", "adsorbate": "N2", "adsorbate_name": "nitrogen", "adsorbate_formula": "N2", "surface": "TiN(111), with a full layer of O in the places of the next N, and H on one O in three", "series": ["Adsorption of light diatomic gases on TiN(111), with a full layer of O in the places of the next N, and H on one O in three, changing the molecule", "Adsorption of N2 on the metals, nitrides and oxides that meet in selective deposition, changing the surface", "Adsorption of N2 on TiN(111), changing how the surface is ended"], "definition": "The energy of the slab with one adsorbate, less those of the relaxed clean slab and the free adsorbate, so that a negative one means binding. It has no zero-point, thermal or spin–orbit term.", "method": "Plane-wave PAW DFT, with a dipole correction and Gaussian smearing of 0.2 eV, extrapolated to none. r²SCAN+rVV10 relaxed the slabs at a cutoff of 570 eV with a shifted 2×2 mesh, and their energies are single points with a shifted 3×3 mesh. rev-vdW-DF2 and vdW-DF2 each relaxed the lowest structure and its references again, with no search of its own (so a looser form may be lower in it) and with the slab scaled to its own lattice, at 510 eV (570 for vdW-DF2). The free adsorbate is in a box, at Γ with 0.01 eV of smearing. The DFT code's cutoffs are the middle of a smooth edge, and its single points have its search for lower electronic states. The slab's runs have no spin.", "slab": "The slab was cut from the bulk crystal, with 7 atomic layers, of which 4 are Ti. The lowest 3 are held at the bulk's places. A held layer of O covers its back. Its cell has 48 Ti, 36 N, 24 O and 4 H, and one adsorbate on one side, which is 1.08 per nm².", "search": "The learned potential PET-MAD with D3 and another learned potential proposed poses from 208 starts and 24 further moves. DFT took a few steps in 10 trials, and went on to relax 2. The search was for the whole molecule, and didn't look for its reactions, whose products may lie much lower. Starts were put in contact, so a barrier may lie between the gas and a structure here.", "known_errors": "This sort of face wasn't checked against measurements. On others r²SCAN+rVV10 mostly bound small adsorbates too strongly, with mean errors of 23% for atoms, radicals and CO on bare metals, 31% for other molecules there and 41% on bare conducting compounds. Against the RPA on its own structures, on Cu, Ru, Mo and TiN, r²SCAN+rVV10 bound molecules more strongly by 0.42 eV on average (44%, in 38 cases), and atoms and radicals by 0.45 eV (12%, in 17). rev-vdW-DF2 did so by 21% and 13%. In 70 random cases, two searches that were at least as thorough as this one differed by over 0.05 eV in five (by up to 1.2 eV, or about 50%), and in a sixth only one of them found a minimum with the molecule whole. So a lower structure is missed in a few per cent or more. In 25 cases, 1.3 to 2 times the area moved the energy by 0.02 eV on average (1%), and 0.19 at most. On ten metallic faces two more held layers moved CO's and O's energies by 0.06 eV on average (2%), and by 0.13 at most.", "notes": ["The full, ordered layer is an idealised ending."], "adsorption_energy_eV": {"r²SCAN+rVV10": -0.19, "rev-vdW-DF2": -0.17, "vdW-DF2": -0.19}, "agreement": "The 3 functionals agree on the sign. They span 0.02 eV, or 11% of r²SCAN+rVV10's value.", "in_r²SCAN+rVV10": {"geometry": {"about": "A bond here is a distance within 0.4 Å of the sum of two covalent radii, or 0.3 Å with H.", "binding": "No atom of it is within bonding distance of the surface, and it has no ordinary hydrogen bond.", "pair_that_comes_nearest_to_a_bond_ang": {"adsorbate N to surface Ti": 3.79}, "height_of_its_lowest_N_over_the_outermost_O_ang": 2.67, "its_most_changed_bonds_free_and_adsorbed_ang": {"N–N": [[1.092, 1.092]]}, "largest_move_in_the_slab_but_for_H_ang": {"Ti": 0.01}, "shortest_distance_to_its_periodic_images_ang": 9.26}, "parts_of_the_energy_eV": {"straining_the_slab": 0.0, "straining_the_adsorbate": 0.0, "joining_the_two_in_those_shapes": -0.19}, "rVV10's_term_within_the_whole_eV": -0.1, "bader_charges_e": {"net_on_the_adsorbate's_atoms": 0.0}, "dipole_of_the_free_adsorbate_debye": 0.0, "work_function_clean_and_covered_eV": [3.53, 3.53], "d_band_centre_of_the_clean_site_from_the_fermi_level_eV": {"Ti": 0.76}, "vibrations": {"about": "Harmonic and unscaled. The slab is fixed. Modes against the surface are rough, and those under 100 cm⁻¹ aren't listed.", "free_per_cm": [2430], "adsorbed_per_cm": [2432], "change_of_zero_point_energy_on_adsorption_eV": 0.02}, "structure": {"about": "In Å, from the slab's nearest atom, with z along the outward normal.", "cell_ang": [[10.347, 0.0, 0.0], [-5.174, 8.961, 0.0], [0.0, 0.0, 27.0]], "adsorbate": ["N -1.51 2.64 1.67", "N -0.97 1.69 1.63"], "nearest_atoms_of_the_slab": ["H 0.00 0.00 0.00", "H -2.57 4.45 0.00", "O 0.01 2.98 -1.08", "O -2.58 1.48 -1.08", "O 0.01 -0.01 -0.96", "O -2.58 4.47 -0.96", "Ti -1.67 2.91 -2.11", "Ti 0.92 1.56 -2.09", "Ti -1.79 0.00 -2.10", "O 2.60 1.48 -1.08"]}}, "as_the_other_functionals_relaxed_it": {"rev-vdW-DF2": {"lattice_longer_by_percent": 0.1, "distance_from_its_N_to_H_ang": 2.54}, "vdW-DF2": {"lattice_longer_by_percent": 2.5, "distance_from_its_N_to_Ti_ang": 3.9}}, "orbital_levels_from_the_vacuum_eV": {"about": "An empty level within 1.2 eV of the vacuum is left out.", "r²SCAN+rVV10": {"free_adsorbate": {"highest_filled": -10.7, "lowest_empty": -1.54}}}, "runs_below": "They are those on the slab with its adsorbate, and any that ran out of memory. The references' had like inputs, and are left out with their warnings. The first steps were stopped after six on purpose, which the DFT code can call a failure.", "run_times": ["relaxations with a learned potential, and not DFT (114 atoms): 25 s on one shared H100.", "search for poses with the learned potential PET-MAD-S 1.6.0 and D3 (114 atoms): 835 s on 16 vCPUs (AMD EPYC).", "r²SCAN+rVV10 first steps from several poses in the DFT code, 3 runs (114 atoms): 390 to 1,509 s each on 8 vCPUs (AMD EPYC, Intel Xeon).", "r²SCAN+rVV10 relaxation (114 atoms): 401 s on 8 vCPUs (Intel Xeon).", "r²SCAN+rVV10 forces at displaced structures, for vibrations, in the DFT code (114 atoms): 921 s on 8 vCPUs (Intel Xeon).", "r²SCAN+rVV10 single point (114 atoms): 864 s on 8 vCPUs (Intel Xeon).", "rev-vdW-DF2 relaxation (114 atoms): 196 s on 8 vCPUs (Intel Xeon).", "rev-vdW-DF2 single point (114 atoms): 72 s on 8 vCPUs (AMD EPYC).", "vdW-DF2 relaxation (114 atoms): 152 s on 8 vCPUs (AMD EPYC).", "vdW-DF2 single point (114 atoms): 114 s on 8 vCPUs (AMD EPYC)."]}